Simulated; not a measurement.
{"formula": "ZrFe4Pd", "space_group": "F-43m", "property": "Bader charges", "method": {"name": "r²SCAN, with Bader's analysis of the density", "program": "our DFT code", "known_error": "In our tests on over 100 crystals, our DFT code's and VASP's mean charges of an element differed by 0.01 e in the median, and by about 0.3 e at most, in perchlorates, where our DFT code's match a calculation with all the electrons."}, "notes": ["A Bader charge is not an oxidation state: in a salt it's usually smaller, and in an alloy it also counts how the atoms share the space.", "Our own script averages the atoms' charges, and gives any maximum of the density on a bond between two like atoms of a non-metal or metalloid to those atoms.", "Electrons between the atoms, as in an electride, count as an atom's unless the density has a maximum there.", "The remaining notes are on the crystal's structure and ground state.", "r²SCAN puts the magnetic metals Cr, Fe and Co too low in energy beside many of their compounds, so one that has been made can seem unstable, most of all where that element is among its competing phases.", "r²SCAN can give a metal moments that are too large, or that the real one lacks, and can choose the wrong order."], "structure": {"cell": {"a": 6.932}, "sites": [["Zr", "4a", 0, 0, 0], ["Fe", "16e", 0.625, 0.625, 0.625], ["Pd", "4c", 0.25, 0.25, 0.25]], "relaxed_in": "r²SCAN", "starting_structure": "a calculated one from the Alexandria database"}, "values": {"mean_charges_e": {"Zr": 1.59, "Fe": -0.2, "Pd": -0.8}, "mean_basin_volumes_Å3": {"Zr": 13.3, "Fe": 12.9, "Pd": 18.5}}, "ground_state": {"method": "r²SCAN", "program": "our DFT code", "energy_above_hull_meV_per_atom": 102, "magnetic_order": "ferrimagnetic"}, "run_times": {"this_property": ["Our DFT code, r²SCAN single point with Bader charges (6 atoms, 1,024 k-points, spin-polarised): 60 s on 4 vCPUs (Intel Xeon)."]}}